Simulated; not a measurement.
{"formula": "LaAgOS", "space_group": "P4/nmm", "property": "point defect", "of": {"defect": "S vacancy"}, "method": {"name": "r²SCAN supercell at one k-point, searched from several starting structures in PBEsol, corrected for its size, and set against HSE06's band edges", "program": "VASP 6.6.1, with our DFT code for the band edges and the permittivity, and pydefect 0.10.1 for the correction", "known_error": "Seven anion vacancies' levels were 0.6 eV from measured ones on average; formation energies were 0.5 eV off for Schottky and Frenkel pairs, nearly all in halides, and a like calculation of neutral oxygen vacancies was 0.8 eV off."}, "notes": ["Charges from +2 to 0 were calculated, in a supercell of 64 atoms whose images lie 11.5 Å apart. There, at one mean-value k-point, away from Γ, VASP relaxed six defect structures with PBEsol, and then, with r²SCAN, the best at each charge that the defect held. A relaxation stops, often at its first step in the second functional, once it is predicted to gain under 4 meV more in the first or 8 meV in the second, and that gain is counted. One that runs out of steps may have up to 50 meV left. The size correction (after Kumagai and Oba) uses a static permittivity of 16 to 32 by axis.", "O₂ is taken as no richer than at 1000 K and 1 bar, and all else is at 0 K.", "The remaining notes are on the crystal's structure and ground state.", "r²SCAN puts Cu's and Ag's filled d levels too high, so such a compound's gap is typically 0.6 to 1.1 eV too narrow, and can close."], "caution": "Some of these results are doubtful; see the notes after them.", "values": {"host_band_gap_eV": 2.38, "stable_charges": [2, 1, 0], "further_charges_may_be_stable": true, "transition_levels": [{"charges": "+2/+1", "above_valence_band_eV": 0.84, "below_conduction_band_eV": 1.53}, {"charges": "+1/0", "above_valence_band_eV": 0.84, "below_conduction_band_eV": 1.53}], "formation_energy_with_fermi_level_at_valence_band_top_eV": {"+2": 0.03, "+1": 0.87, "0": 1.71}, "formation_energy_with_fermi_level_in_mid_gap_eV": 1.71, "growth_for_these_energies": {"favours_the_defect": "most", "chemical_potentials_from_elements_at_0_K_eV": {"S": -0.51}, "in_equilibrium_with": ["elemental Ag", "solid La₂O₂S from the Materials Project"]}, "opposite_growth": {"chemical_potentials_from_elements_at_0_K_eV": {"S": -0.03}, "in_equilibrium_with": ["solid AgS₂ (structure by analogy)", "solid LaS₂ from the Materials Project", "solid La₂O₂(SO₄) from the Materials Project"], "adds_to_formation_energy_eV": 0.48}, "unpaired_electrons": {"+2": 0, "+1": 1, "0": 0}, "capture_of_a_carrier": {"charge_before": 1, "captures": "electron", "zero_phonon_line_eV": 1.53, "relaxation_energy_eV": 0.48, "mean_phonon_energy_meV": 22, "huang_rhys_factor": 22.2, "classical_barrier_to_nonradiative_capture_eV": 0.57, "emission_peak_if_radiative_eV": 1.05, "emission_width_at_300_K_eV": 0.38}}, "structure": {"origin_choice": 2, "cell": {"a": 4.069, "c": 9.1}, "sites": [["Ag", "2a", 0.75, 0.25, 0], ["La", "2c", 0.25, 0.25, 0.3646], ["O", "2b", 0.75, 0.25, 0.5], ["S", "2c", 0.25, 0.25, 0.8081]], "relaxed_in": "r²SCAN", "starting_structure": "a measured one from the Crystallography Open Database"}, "ground_state": {"method": "r²SCAN", "program": "our DFT code", "energy_above_hull_meV_per_atom": 0, "magnetic_order": "none"}, "notes_on_the_results": {"notes": ["The perfect crystal gains by a distortion that a defect or a carrier set off in another calculation, so it is probably unstable at 0 K, and these numbers are for the undistorted form.", "Aligned by the mean electrostatic potential, HSE06's valence-band top lies 0.46 eV below r²SCAN's, and its conduction-band bottom 0.14 eV above r²SCAN's, whose gap is 1.77 eV with the supercell's settings. Unless it is said below, a deep level stays put while those edges move, so its depth changes by that edge's shift.", "At a charge of +2, its 4 nearest Ag (at first 2.68 Å away) move about 0.15 Å outwards. At a charge of +1, with one unpaired electron, its 4 nearest Ag (at first 2.68 Å away) move about 0.1 Å inwards. At a charge of 0, its 4 nearest Ag (at first 2.68 Å away) move about 0.2 Å inwards.", "At a charge of +1 the defect can capture an electron from the conduction-band bottom, which frees 1.53 eV. The atoms then move, by 3.5 amu^½ Å in mass-weighted distance, and give 0.48 eV to phonons, so the emission peaks at 1.05 eV. Of that relaxation, 0.21 eV is the correction for the cell's size, mostly for the ions' polarisation beyond it. The motion and its forces are only those within the cell. By the forces that set off that motion, the phonons' mean energy is 22 meV, and so the Huang–Rhys factor is 22. That makes the band 0.24 eV wide at half its height in the cold, and 0.38 eV at 300 K. The two states' parabolas cross 0.57 eV up, which is the classical barrier to capture without light. Any error in HSE06's gap passes into these energies. Stiff modes rule the phonons' mean energy, so the Huang–Rhys factor is a lower bound. In our tests in GaN, this method's emission peaks were 0.15 to 0.9 eV too low.", "No run was made at a negative charge, since the search stops where PBEsol shows no level of the defect's own for more electrons, so such a state isn't ruled out.", "The charge +1 is stable by only 0.01 eV, which is within this method's error, so it may not be stable at all."]}, "run_times": {"this_property": ["Our DFT code, r²SCAN single point (8 atoms, 64 k-points): 6 s on 4 vCPUs (AMD EPYC).", "Our DFT code, HSE06 single point (8 atoms, 64 k-points): 19 s on 16 vCPUs (AMD EPYC).", "Our DFT code, r²SCAN single point with band energies (8 atoms, 128 k-points, bands at 4 k-points): 9 s on 4 vCPUs (AMD EPYC).", "Our DFT code, r²SCAN DFPT Γ-point phonons, permittivity and Born charges with their ground state (8 atoms, 100 k-points, further k-points of its own for the field's response): 22 s on 16 vCPUs (AMD EPYC).", "pydefect, finite-size charge corrections, 7 runs: 2 to 3 s each on 4 vCPUs (AMD EPYC), summing to 17 s.", "Its runs, timed or not, include those on the perfect crystal, and any on an element, but not those behind its hull of competing phases."]}}